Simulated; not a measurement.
{"material": "amorphous SiO₂/largely crystalline HfO₂ with an oxide layer of 75% Yb and 25% Be", "family": "dipole layers between amorphous silica and largely crystalline hafnia", "design": {"dopant": "Be", "codopant": "Yb", "share": 75}, "added_cations_1e14_per_cm2": {"Be": 1.81, "Yb": 5.44}, "method": "Learned potentials made this structure. NEP89 quenched the two films, and PET-MAD relaxed them, and then, with every mass set to 25 u, melted the middle of the stack at 5000 K, held it at 3200 K for 4.5 ps, cooled it to 1400 K in 9 ps and then to 100 K, and relaxed it. r²SCAN in VASP at 420 eV (PAW, Γ point, dipole correction) then relaxed it for up to 12 steps, towards 0.12 eV/Å. Atoms tagged 0 stayed where the potentials put them, and those tagged 2 moved as one body. A threshold shift is the vacuum step of a blank, which is the same stack with a layer of HfO₂, less this stack's. The learned potential is poor for open 4f shells, so it melted Lu in place of Yb, and only the DFT relaxation tells the two apart. There Yb is trivalent, with its 4f electrons held in the core, so their levels are left out of the gap. Our DFT code has no PAW file of Eu, Gd or Yb with 4f in the core, so VASP calculated these cells. The undoped ones are our DFT code's.", "check_against_measurements": "This method missed its check: for six elements, differences between mean shifts were 0.32 V off, where 0.25 was allowed and predicting no change gives 0.44. That supports a large change's direction, and not its size. The other quantities are unchecked. No measured shift was compared for Be. No measured shift was compared for Yb.", "limits": "There is no silicon channel, gate metal or fixed charge, and the layer was put at the interface by hand. The potentials have no explicit long-range electrostatics. PET-MAD's energies favour large dipoles more than r²SCAN's do, so it probably exaggerates differences between layers. The slab's free faces can set its gap. The melt's height is fixed by an assumed volume for each oxide, which the added thickness mostly repeats.", "note": "This is one small glass. Its step scatters from glass to glass by 0.6 to 1.2 V, depending on the layer, so only the mean of many is a prediction. A state's shares are of its weight inside VASP's PAW spheres, and another division would give other shares.", "zero_of_the_shifts": "The blank only adds HfO₂ to HfO₂, which should shift nothing, yet its vacuum step lies 0.26 ± 0.05 V from that of the stack with no layer, for an unknown cause. So the zero of these shifts is unsure by about that much, and those from the blank were mostly more negative than the measured ones.", "threshold_shift_of_all_cells_V": {"mean": -0.31, "standard_error": 0.082, "cells": 125, "mean_from_the_stack_with_no_layer": -0.051}, "r2SCAN": {"vacuum_step_hafnia_less_silica_eV": -0.382, "slab_gap_eV": 4.081, "highest_filled_state_shares": {"O": 0.94, "Si": 0.0, "Hf": 0.06, "Yb": 0.0, "Be": 0.0}, "lowest_empty_state_shares": {"O": 0.58, "Si": 0.32, "Hf": 0.01, "Yb": 0.09, "Be": 0.0}, "threshold_shift_V": -1.138, "largest_force_left_eV_per_angstrom": 0.34, "dopants": {"Be": {"effective_coordination_number": 2.95, "oxygen_bond_angstrom": 1.554, "share_of_its_oxygens_on_Si": 0.83, "share_of_its_oxygens_on_Hf": 0.33}, "Yb": {"effective_coordination_number": 5.14, "oxygen_bond_angstrom": 2.19, "share_of_its_oxygens_on_Si": 0.35, "share_of_its_oxygens_on_Hf": 0.69}}, "Si_O_Si_bridges": 40, "oxygens_on_one_Si": 15, "O_O_bonds": 0}, "structure_from_the_learned_potentials": {"cell_angstrom": [10.5, 10.5, 29.0], "elements": "O Si O Si O O O Si O O Si Si O O Si Si O Si O Si O O O O O O Si O O Si Si O Si O O O O O O O O O Si O Si Si Si Si O O O O O O O O Si Si O O O O Si Si O O Si O O O O Si O O Hf O Hf O O O O O O O Hf Hf O Hf O O O O O O O O O O O Hf O Hf O O O Hf Hf O Hf O Hf O O O O Hf O O O O O Hf Hf Hf O Hf O Hf O O O O O Hf Hf O Hf Hf Hf O Hf O Hf O O O O Yb O Yb O Yb O O O O O O Yb Be Yb Yb Be", "tags": "1001101011100111000101100011100111001000000110010111100010001011001111101211211111111112221221112222222121112221222121212221111122212112222111221111111111111111111", "positions_angstrom": [[7.9, 10.405, 10.459], [8.084, 5.656, 6.697], [2.458, 1.23, 7.894], [2.753, 3.18, 11.558], [4.108, 6.229, 10.072], [4.621, 7.228, 5.602], [2.339, 2.88, 9.993], [8.967, 0.831, 7.282], [3.845, 6.966, 12.665], [6.065, 8.533, 10.81], [4.077, 6.598, 14.347], [7.81, 8.662, 6.899], [7.625, 8.585, 8.532], [8.438, 6.716, 10.783], [10.011, 8.108, 14.483], [6.789, 9.375, 9.701], [8.011, 5.58, 8.326], [2.859, 3.557, 5.864], [8.404, 7.239, 6.37], [9.749, 2.692, 16.193], [5.014, 1.647, 7.34], [7.085, 10.29, 17.435], [0.698, 9.151, 14.207], [6.356, 9.006, 6.267], [0.539, 3.223, 8.062], [4.599, 8.04, 8.066], [5.83, 2.6, 11.265], [6.832, 3.853, 11.472], [8.8, 4.911, 12.673], [5.016, 5.669, 6.016], [3.93, 6.607, 8.492], [0.582, 0.212, 11.101], [1.249, 7.357, 9.34], [9.229, 4.322, 10.19], [9.648, 1.973, 6.333], [4.716, 5.544, 7.594], [1.997, 2.274, 12.6], [10.43, 6.488, 9.05], [6.643, 5.344, 5.932], [5.637, 10.237, 8.856], [2.336, 6.854, 8.25], [2.965, 3.714, 7.476], [6.07, 1.26, 8.487], [8.856, 2.227, 11.661], [3.105, 6.257, 11.361], [10.417, 3.417, 6.543], [4.815, 8.59, 6.536], [8.395, 6.495, 12.409], [9.85, 0.458, 8.576], [6.924, 6.81, 13.036], [4.353, 2.924, 11.722], [5.079, 5.354, 14.468], [1.834, 7.167, 10.851], [3.967, 4.629, 5.269], [7.546, 1.38, 7.84], [0.984, 8.976, 9.141], [8.001, 0.833, 11.833], [3.644, 0.997, 6.751], [3.87, 9.921, 6.321], [9.304, 4.615, 6.312], [2.575, 4.8, 11.78], [1.226, 3.705, 5.561], [9.028, 5.81, 9.566], [8.464, 3.795, 11.522], [8.76, 9.914, 6.494], [3.258, 1.998, 5.505], [0.256, 10.273, 9.669], [8.563, 0.032, 13.07], [5.898, 2.283, 9.69], [8.977, 1.359, 15.468], [2.356, 0.775, 15.088], [2.073, 2.758, 8.428], [8.673, 10.355, 19.7], [3.155, 9.009, 21.909], [10.071, 1.531, 19.486], [8.63, 3.902, 15.977], [1.403, 7.894, 22.194], [2.813, 4.678, 17.377], [0.572, 7.631, 19.726], [10.246, 6.764, 15.445], [2.789, 1.73, 17.672], [3.756, 9.496, 16.692], [9.768, 2.54, 17.814], [2.96, 7.068, 18.341], [4.1, 8.817, 18.619], [3.285, 5.295, 19.165], [8.103, 5.345, 18.766], [10.154, 10.482, 23.297], [8.402, 4.079, 23.723], [4.901, 4.078, 23.731], [5.013, 0.041, 19.381], [8.405, 1.273, 23.672], [1.405, 9.333, 23.721], [5.08, 7.886, 20.129], [2.665, 6.493, 15.08], [1.492, 4.966, 20.002], [10.152, 9.009, 21.908], [8.402, 9.331, 23.723], [4.903, 6.522, 23.673], [3.154, 5.229, 23.299], [10.15, 1.232, 21.712], [3.155, 10.478, 23.3], [1.4, 6.523, 23.666], [7.293, 6.538, 15.607], [1.399, 1.274, 23.67], [9.769, 8.8, 18.731], [10.3, 5.815, 19.758], [8.289, 2.462, 20.117], [6.653, 10.48, 23.299], [3.156, 3.759, 21.908], [8.401, 2.643, 22.197], [5.344, 5.402, 19.227], [6.649, 3.76, 21.91], [3.155, 1.232, 21.717], [4.904, 9.33, 23.726], [3.259, 1.323, 19.55], [6.648, 6.483, 21.717], [0.713, 2.989, 15.641], [6.651, 9.011, 21.907], [2.536, 9.968, 19.094], [10.153, 6.481, 21.713], [8.402, 7.894, 22.197], [6.652, 5.228, 23.301], [8.811, 5.772, 16.683], [4.767, 2.714, 20.06], [6.959, 8.591, 16.198], [0.082, 5.657, 17.729], [1.592, 6.623, 16.758], [1.406, 4.081, 23.723], [3.154, 6.482, 21.716], [4.906, 1.273, 23.675], [6.628, 2.257, 18.075], [8.404, 6.52, 23.667], [4.255, 10.498, 15.026], [6.718, 6.977, 19.29], [10.154, 3.757, 21.908], [4.903, 7.892, 22.198], [1.405, 2.643, 22.196], [10.154, 5.229, 23.296], [8.436, 7.766, 17.57], [6.896, 0.699, 19.33], [1.414, 2.17, 20.075], [4.902, 2.642, 22.2], [6.652, 1.234, 21.715], [8.439, 7.7, 20.104], [0.073, 0.086, 18.229], [3.791, 9.995, 13.124], [1.739, 10.343, 16.975], [4.994, 7.911, 14.762], [5.498, 8.67, 12.755], [4.819, 1.861, 15.492], [2.791, 2.912, 15.982], [8.816, 9.053, 15.179], [0.828, 8.392, 17.177], [9.477, 7.476, 13.076], [5.812, 7.877, 17.718], [6.318, 10.11, 14.907], [6.431, 1.309, 12.086], [6.656, 3.782, 19.487], [8.856, 0.04, 14.555], [1.711, 0.211, 13.054], [6.834, 1.53, 16.131], [6.441, 6.093, 14.382]]}, "structure_after_r2SCAN": {"cell_angstrom": [10.5, 10.5, 29.0], "elements": "O Si O Si O O O Si O O Si Si O O Si Si O Si O Si O O O O O O Si O O Si Si O Si O O O O O O O O O Si O Si Si Si Si O O O O O O O O Si Si O O O O Si Si O O Si O O O O Si O O Hf O Hf O O O O O O O Hf Hf O Hf O O O O O O O O O O O Hf O Hf O O O Hf Hf O Hf O Hf O O O O Hf O O O O O Hf Hf Hf O Hf O Hf O O O O O Hf Hf O Hf Hf Hf O Hf O Hf O O O O Yb O Yb O Yb O O O O O O Yb Be Yb Yb Be", "tags": "1001101011100111000101100011100111001000000110010111100010001011001111101211211111111112221221112222222121112221222121212221111122212112222111221111111111111111111", "positions_angstrom": [[7.896, 10.426, 10.418], [8.084, 5.656, 6.697], [2.458, 1.23, 7.894], [2.739, 3.155, 11.562], [4.079, 6.199, 10.065], [4.621, 7.228, 5.602], [2.359, 2.874, 9.983], [8.967, 0.831, 7.282], [3.747, 6.982, 12.629], [6.058, 8.575, 10.837], [3.927, 6.534, 14.283], [7.81, 8.662, 6.899], [7.625, 8.585, 8.532], [8.39, 6.711, 10.737], [9.843, 8.002, 14.48], [6.786, 9.377, 9.702], [8.011, 5.58, 8.326], [2.859, 3.557, 5.864], [8.404, 7.239, 6.37], [9.517, 2.517, 16.116], [5.014, 1.647, 7.34], [6.737, 10.1, 17.247], [0.523, 9.112, 14.369], [6.356, 9.006, 6.267], [0.539, 3.223, 8.062], [4.599, 8.04, 8.066], [5.804, 2.599, 11.262], [6.821, 3.846, 11.429], [8.743, 4.926, 12.66], [5.016, 5.669, 6.016], [3.93, 6.607, 8.492], [0.448, 0.161, 11.125], [1.243, 7.357, 9.329], [9.244, 4.316, 10.194], [9.648, 1.973, 6.333], [4.716, 5.544, 7.594], [1.962, 2.203, 12.552], [10.43, 6.488, 9.05], [6.643, 5.344, 5.932], [5.637, 10.237, 8.856], [2.336, 6.854, 8.25], [2.965, 3.714, 7.476], [6.07, 1.26, 8.487], [8.834, 2.222, 11.675], [3.058, 6.23, 11.344], [10.417, 3.417, 6.543], [4.815, 8.59, 6.536], [8.322, 6.503, 12.361], [9.85, 0.458, 8.576], [6.833, 6.801, 12.95], [4.341, 2.936, 11.756], [4.919, 5.276, 14.277], [1.801, 7.15, 10.836], [3.967, 4.629, 5.269], [7.546, 1.38, 7.84], [0.984, 8.976, 9.141], [7.985, 0.819, 11.815], [3.644, 0.997, 6.751], [3.87, 9.921, 6.321], [9.304, 4.615, 6.312], [2.529, 4.772, 11.771], [1.226, 3.705, 5.561], [9.03, 5.8, 9.562], [8.451, 3.792, 11.517], [8.76, 9.914, 6.494], [3.258, 1.998, 5.505], [0.2, 10.236, 9.676], [8.539, -0.036, 13.012], [5.844, 2.274, 9.687], [8.816, 1.151, 15.417], [2.164, 0.676, 15.016], [2.073, 2.758, 8.428], [8.313, 10.039, 19.502], [2.801, 8.604, 21.743], [9.736, 1.218, 19.341], [8.342, 3.668, 15.873], [1.049, 7.49, 22.028], [2.462, 4.523, 17.283], [0.276, 7.309, 19.652], [10.021, 6.576, 15.316], [2.452, 1.484, 17.569], [3.459, 9.29, 16.565], [9.52, 2.337, 17.733], [2.625, 6.868, 18.197], [3.802, 8.56, 18.457], [2.945, 5.158, 19.094], [7.722, 5.075, 18.548], [9.8, 10.077, 23.131], [8.048, 3.674, 23.557], [4.547, 3.674, 23.565], [4.704, -0.28, 19.241], [8.051, 0.868, 23.506], [1.051, 8.928, 23.555], [4.678, 7.503, 19.969], [2.514, 6.411, 15.01], [1.158, 4.652, 19.838], [9.798, 8.604, 21.742], [8.048, 8.926, 23.557], [4.548, 6.117, 23.508], [2.8, 4.824, 23.133], [9.796, 0.827, 21.547], [2.801, 10.073, 23.134], [1.046, 6.118, 23.5], [7.07, 6.361, 15.466], [1.045, 0.87, 23.504], [9.502, 8.504, 18.619], [9.98, 5.506, 19.593], [7.94, 2.123, 19.97], [6.299, 10.075, 23.134], [2.802, 3.354, 21.742], [8.047, 2.238, 22.031], [4.987, 5.084, 19.059], [6.295, 3.355, 21.744], [2.801, 0.827, 21.551], [4.55, 8.925, 23.561], [2.919, 0.989, 19.412], [6.294, 6.078, 21.552], [0.461, 2.87, 15.544], [6.296, 8.606, 21.741], [2.221, 9.678, 18.916], [9.799, 6.076, 21.547], [8.048, 7.49, 22.031], [6.298, 4.823, 23.135], [8.518, 5.56, 16.572], [4.5, 2.304, 19.932], [6.699, 8.407, 16.078], [-0.234, 5.433, 17.586], [1.316, 6.363, 16.626], [1.052, 3.676, 23.557], [2.8, 6.077, 21.55], [4.552, 0.868, 23.51], [6.336, 2.014, 17.953], [8.05, 6.115, 23.501], [4.043, 10.385, 15.006], [6.358, 6.671, 19.156], [9.8, 3.352, 21.742], [4.549, 7.487, 22.032], [1.051, 2.238, 22.03], [9.8, 4.824, 23.13], [8.191, 7.559, 17.402], [6.557, 0.434, 19.192], [1.073, 1.811, 19.948], [4.548, 2.237, 22.034], [6.298, 0.829, 21.55], [8.114, 7.326, 19.944], [-0.244, -0.189, 18.083], [3.616, 9.914, 13.098], [1.387, 10.067, 16.774], [4.87, 7.815, 14.743], [5.419, 8.701, 12.78], [4.598, 1.723, 15.476], [2.535, 2.724, 15.945], [8.565, 8.885, 15.091], [0.533, 8.116, 17.116], [9.417, 7.502, 12.98], [5.565, 7.663, 17.608], [6.1, 9.979, 14.701], [6.417, 1.305, 12.07], [6.307, 3.497, 19.379], [8.712, -0.127, 14.509], [1.572, 0.156, 13.044], [6.643, 1.4, 16.01], [6.288, 5.98, 14.207]]}, "run_times": ["melt and quench of 2 cells with the learned potential PET-MAD, 64 runs (163 atoms): 3,358 to 9,322 s each on 4 vCPUs (AMD EPYC).", "r²SCAN relaxation in VASP, 128 runs (163 atoms): 1,114 to 22,033 s each on 16 vCPUs (AMD EPYC, Intel Xeon).", "HSE06 single point in VASP, 4 runs (163 atoms): 1,211 to 2,397 s each on 16 vCPUs (AMD EPYC, Intel Xeon)."]}